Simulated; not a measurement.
{"formula": "K2MgH4", "space_group": "I4/mmm", "property": "large polarons", "method": {"name": "r²SCAN, by Fröhlich's model and Feynman's solution of it, from the band masses, the Born charges and the vibrations at Γ", "program": "dft", "known_error": "In our tests on six simple semiconductors and halides, the electrons' coupling lay within 20% of the value that follows from measurements in five (listed by Devreese, arXiv:cond-mat/0004497) and was half of it in CuCl (whose measured phonon we took from memory), and holes, edges of d or f bands and compounds of Pb, Bi or Po weren't tested."}, "notes": ["Masses are in electron masses, at the polar phonons' energy from each band edge, and α is the Fröhlich coupling. The model leaves out short-range forces, which can trap a carrier whatever its α.", "Here k is in the reciprocal vectors of the cell that is given.", "The remaining notes are on the crystal's structure and ground state.", "The gap in r²SCAN is typically 20 to 30% too narrow, by our tests."], "values": {"electron_frohlich_coupling": 1.53, "electron_polaron_binding_meV": 178, "electron_polaron_mass_m_e": 0.64, "hole_frohlich_coupling": null, "hole_polaron_binding_meV": null, "hole_polaron_mass_m_e": null, "mean_longitudinal_polar_phonon_meV": 114}, "structure": {"cell": {"a": 4.009, "c": 13.529}, "sites": [["K", "4e", 0, 0, 0.3558], ["Mg", "2a", 0, 0, 0], ["H", "4c", 0, 0.5, 0], ["H", "4e", 0, 0, 0.1479]], "relaxed_in": "r²SCAN", "starting_structure": "a measured one, of the deuterated compound, from the Crystallography Open Database"}, "ground_state": {"method": "r²SCAN", "program": "dft", "energy_above_hull_meV_per_atom": 0, "magnetic_order": "none"}, "notes_on_the_results": {"notes": ["ε∞ is 2.96 and ε₀ is 7.20, and 1/ε∞ − 1/ε₀, as a mean over directions, is 0.199. The longitudinal polar modes that screen most lie between 111 and 154 meV.", "Electrons, at a point near k = (0.29, 0.29, 0): the conductivity mass is 0.48, and α uses ⟨√m⟩² = 0.48. Summed over the polar modes, α is 1.53, and with a mean phonon of 114 meV the length √(ħ/2mω) is 8.3 Å. The polaron is bound by 178 meV, and its mass is 0.64.", "Holes, at Γ: the conductivity mass is 1.2, and α uses ⟨√m⟩² = 1.5. Summed over the polar modes, α is 2.65, and with a mean phonon of 113 meV the length √(ħ/2mω) is 4.8 Å. That is only a few atomic spacings, so the model's values are rough, and the carrier may well trap itself and hop. The polaron is bound by 312 meV, and its mass is 2.7. With the band's anisotropy, the coupling is taken to add to the polaron's mass as α = 3.75 would in a round band. By direction and band, the masses run from about 0.72 to 12 or more, so one mass stands for them only roughly. None of these numbers for the holes counts as a value, since in r²SCAN another valley at a point near k = (0.41, 0, 1), or a flat stretch of the band, lies within 0.05 eV of their edge, and the model leaves that out."]}, "run_times": {"this_property": ["r²SCAN DFPT Γ-point phonons, permittivity and Born charges with their ground state (7 atoms, 100 k-points, further k-points of its own for the field's response): 17 s on 4 vCPUs (AMD EPYC).", "r²SCAN single point with band energies, 5 runs (7 atoms, 100 k-points): from 5 s (bands at 7 k-points) to 7 s (bands at 91 k-points) on 4 vCPUs (AMD EPYC), summing to 28 s.", "Together these used 3.0 vCPU-minutes."]}}